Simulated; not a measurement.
{"material": "amorphous Ge₂₄As₇Se₄₀Te₂₉", "nominal_atomic_percent": {"As": 7.0, "Ge": 24.0, "Se": 40.0, "Te": 29.0}, "how_its_cells_were_made": "A learned potential (a NEP) cooled 6 melts of about 100 atoms (starting temperature 1200 K) at 0.7 K/ps, under 0.3 GPa, and another, PET-MAD, annealed them. VASP, in r²SCAN+rVV10 without spin, then relaxed each glass's atoms and volume at 0 K. The melts were cooled under a load, which was chosen to bring six trial glasses near their measured densities. So fast a quench leaves more disorder than a real glass has, and the composition may really crystallise or unmix.", "cell": "Number 1 of 6. One cell's values scatter about the glass's.", "atoms_in_the_cell": {"As": 6, "Ge": 24, "Se": 40, "Te": 29}, "structure": {"method": "A learned potential's quench, last relaxed in r²SCAN+rVV10 by our DFT code.", "cubic_cell_side_angstrom": 14.662, "positions_angstrom": {"As": [[13.28, 2.14, 12.18], [13.13, 1.56, 3.3], [10.07, 10.39, 9.63], [8.09, 6.83, 1.33], [10.52, 5.55, 3.82], [8.43, 3.81, 6.01]], "Ge": [[10.87, 7.93, 4.39], [1.26, 10.58, 0.74], [2.56, 6.08, 1.51], [5.94, 13.88, 11.99], [3.33, 12.13, 3.25], [14.51, 13.72, 13.88], [11.14, 4.85, 12.13], [14.07, 8.12, 2.73], [0.92, 7.75, 9.63], [11.43, 13.89, 5.62], [13.88, 4.65, 1.8], [8.49, 7.15, 11.44], [14.54, 12.61, 5.38], [6.06, 10.17, 11.76], [2.94, 9.2, 9.36], [11.83, 12.56, 11.79], [2.5, 8.01, 12.89], [4.75, 1.98, 12.88], [6.33, 13.0, 3.83], [5.52, 3.8, 1.55], [8.04, 9.86, 3.1], [8.7, 4.54, 9.05], [12.06, 2.24, 8.82], [9.4, 3.74, 0.57]], "Se": [[6.87, 5.07, 0.0], [12.39, 11.96, 4.56], [3.21, 10.11, 2.0], [11.4, 13.36, 9.59], [3.9, 3.85, 11.8], [3.95, 7.15, 14.54], [12.78, 6.74, 1.3], [1.83, 6.36, 11.36], [4.92, 11.37, 4.89], [7.37, 5.1, 10.92], [6.51, 8.66, 1.68], [10.3, 6.91, 13.0], [13.17, 8.24, 4.92], [13.98, 10.42, 2.09], [4.84, 7.87, 8.8], [14.2, 2.22, 9.99], [0.6, 1.27, 13.33], [4.25, 5.25, 2.96], [8.59, 2.41, 8.03], [7.75, 5.78, 7.28], [9.77, 3.09, 12.87], [10.83, 4.47, 5.92], [1.44, 13.52, 3.78], [9.94, 9.08, 6.27], [10.23, 9.17, 2.45], [6.78, 8.14, 12.78], [10.65, 10.46, 11.95], [9.12, 8.11, 9.41], [8.19, 12.17, 2.6], [3.48, 9.95, 11.7], [4.09, 2.23, 0.48], [0.57, 8.87, 13.9], [13.39, 4.58, 12.8], [4.73, 13.8, 2.24], [3.68, 14.59, 12.19], [1.2, 4.49, 0.47], [14.15, 12.22, 12.07], [1.47, 7.14, 3.35], [1.9, 12.73, 14.64], [6.98, 1.32, 12.34]], "Te": [[11.29, 4.92, 9.47], [6.45, 11.9, 13.61], [1.9, 1.7, 6.71], [0.13, 6.35, 7.67], [10.33, 0.88, 10.48], [12.56, 13.42, 0.91], [10.66, 1.09, 4.01], [4.75, 3.29, 9.4], [7.49, 9.44, 5.61], [3.3, 1.01, 8.96], [5.29, 3.59, 6.08], [6.98, 2.36, 3.17], [2.64, 5.27, 6.74], [6.26, 10.93, 9.26], [7.18, 14.57, 5.78], [3.96, 1.51, 4.82], [13.67, 0.04, 6.75], [9.21, 12.96, 6.68], [10.97, 14.36, 13.45], [0.95, 10.42, 6.32], [8.25, 1.35, 0.95], [7.18, 13.46, 9.79], [3.97, 7.62, 6.38], [2.92, 11.42, 8.02], [12.41, 2.68, 0.99], [7.91, 6.06, 3.81], [12.46, 10.06, 8.46], [13.59, 8.95, 10.74], [14.1, 3.89, 4.26]]}}, "density": {"method": "The volume that VASP's r²SCAN+rVV10 gave after the learned potential's quench.", "known_error": "It was about 4% under the measured density in 32 chalcogenide glasses and films.", "g_per_cm3": 4.77}, "thermal_conductivity": {"method": "Calculated by the harmonic theory of Allen and Feldman, in r²SCAN+rVV10 without spin, by our plane-wave PAW DFT code. That relaxed the cell's atoms again at its volume, to 0.003 eV/Å, and found its force constants by perturbation theory, at 300 eV and Γ. They were interpolated to 4×4×4 wavevectors, with the long-ranged forces of the Born charges. A mode's diffusivity sums its couplings to the others by the heat flux, and we gave that sum's delta function a Gaussian's standard deviation of 0.35 meV, which is four spacings of the lower half of the modes. The modes have Bose–Einstein statistics, and the structure is frozen at every temperature. Anharmonicity, the long free paths of sound waves, any electrons' heat and a film's interfaces are left out.", "known_error": "It usually reads low, and it failed its check on changes. For about 35 chalcogenide glasses and films at room temperature, it gave a median of about 0.75 of the measured value, and 0.6 to 1.15 for eight in ten. Most bulk selenides read about 0.7, as did Ge₂Sb₂Te₅, the best-measured film, while one laboratory's films and two Te-rich glasses mostly read high. It followed the changes among bulk Ge–Ga–Se glasses, but among like tellurides it did worse than assuming none. Other temperatures are unchecked, and many such glasses soften or crystallise below 600 K.", "cautions": ["Some of these results are doubtful; see the notes after them."], "at_300_k_w_per_m_k": 0.132, "along_x_y_and_z_at_300_k_w_per_m_k": [0.139, 0.134, 0.122], "by_temperature_w_per_m_k": {"100 K": 0.12, "150 K": 0.127, "200 K": 0.129, "250 K": 0.131, "300 K": 0.132, "400 K": 0.133, "500 K": 0.133, "600 K": 0.133}, "notes_on_the_results": {"cautions": ["In this cell, some interpolated modes away from Γ are imaginary, and are left out."]}}, "dielectric_response": {"method": "Perturbation theory in r²SCAN+rVV10 by our DFT code, on one shifted k-point, with the ions' part from the harmonic modes at Γ. One soft mode can dominate that part in a cell.", "known_error": "These weren't checked against measurements, and defect levels in a quenched cell's gap can inflate them. In 99 chalcogenide cells the electronic constant was a median 6% above that of a method in VASP, and the static one 9%. In this cell, the program warned that the k-points may be too few for this response.", "electronic_dielectric_constant": 9.56, "static_dielectric_constant": 14.1, "mean_born_charges_e": {"As": 1.84, "Ge": 2.4, "Se": -1.5, "Te": -0.3}}, "run_times": ["r²SCAN+rVV10 relaxation, perturbation theory with a field and Allen–Feldman sums in our DFT code (99 atoms): 1,150 s on 16 vCPUs (AMD EPYC)."]}